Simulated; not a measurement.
{"step": "C2H4* → CH2CH* + H*", "face": "C49-TiSi₂(021)", "about": "Part of a network of reactions for the thermal atomic layer deposition of TiSi2 on itself. The slab was cut from the crystal at rev-vdW-DF2's lattice (a = 3.537, b = 13.585, c = 3.572 Å), and is 8.6 Å thick, with its lowest 56% of atoms held and Si outermost. In rev-vdW-DF2 it had the lowest surface energy, by only 0.1%, of 34 endings of 9 low-index faces that aren't polar, each in its smallest cell, at chemical potentials midway between those of the film's equilibria with its two neighbouring solids. In rev-vdW-DF2's tests of this slab with Cl, CO and an adatom, a finer k-mesh than the energies' moved an energy of adsorption by up to 0.010 eV (0.7%), a wider cell (where the site was the same) by 0.01 eV (0.8%), and more held layers by 0.04 eV (3.3%), where the percentages are of those energies' mean size. By rev-vdW-DF2's static energies this ending would take up more Si even at the film's Si-poor limit, so a lone fragment here binds to a face that would probably be partly covered. The solid TiSi2 of a cycle's reactions is the usual form, against which this one's static energy is -0.015 eV an atom in rev-vdW-DF2. The film is taken to be this form of the crystal, though it may grow in another, or be amorphous.", "method": "Plane-wave PAW DFT in our DFT code. rev-vdW-DF2 made the structures and vibrations, from starts that learned potentials proposed, and r²SCAN+rVV10, optB88-vdW and RPBE are single points on those structures. optB88-vdW is close kin to rev-vdW-DF2, so their agreement shows little, and RPBE has no dispersion, so it binds large fragments too weakly. A star marks what is adsorbed. Each fragment is alone in its cell on a clean face, where a film that grows is crowded and rough. Energies are electronic, with no zero-point energy unless they say so. The slab is Ti30Si60, with its lowest 50 atoms held, in a cell of 1.36 nm² by 25 Å, with a dipole correction. Its k-mesh is 2×2 shifted for structures and 3×3 for energies, which are extrapolated from a Gaussian smearing of 0.2 eV. Each energy had a search for lower electronic states. rev-vdW-DF2's also tested for a magnet, and the other methods have spin only where it found one. Wavenumbers are with the slab held still, so by the reduced mass the stretch of a bond to one of its atoms is too low, by up to about half where that atom is much the lighter. Reactants and products are each at their lowest found, and apart, from runs that aren't among those timed here. Free molecules and solids were relaxed in rev-vdW-DF2 too, in cells and meshes of their own, and each method has one cutoff for them and the slab. Atoms count as bonded within 1.22 times the sum of their covalent radii plus 0.1 Å, and hollows of different stacking aren't told apart.", "search": "The learned potential PET-MAD began 18 scans and 40 guesses with the bonds half made, and refined the lowest, which it also tried at 24 other places. Another learned potential climbed from 32 copies of the lowest tops. DFT tried 3 of the lowest paths, and a lower one may exist. Moves between sites and conformers are taken to be faster than the step. One calculator jumped between all these structures, which is the likely cause of any warning on its trajectory's energy.", "known_errors": ["Against 15 barriers of small molecules on Ru, Rh, Ir and NiAl, derived from measurements (three are those of functionals that match molecular beams, one of them RPBE), the mean absolute error was 0.41 eV (46% of the mean size) in rev-vdW-DF2, 0.50 (55%) in r²SCAN+rVV10, 0.35 (39%) in optB88-vdW and 0.16 (18%) in RPBE. On average rev-vdW-DF2 put the 7 from the gas 0.56 eV (77%) too low, the 5 splittings on the surface 0.29 eV (31%) too low and the 3 recombinations 0.28 eV (22%) too high. In rev-vdW-DF2, 29 differences between them of over 0.2 eV (0.87 on average) were 58% off, and 86% had the right sign. So rev-vdW-DF2 missed our pass mark (0.2 eV and 25%, with differences under 50% off and 85% right in sign). RPBE met it. Trends between faces are barely tested. No measured case had a halogen, a precursor or a large ligand, or was on Mo or a silicide.", "A random 162 steps were searched again on PET-MAD alone, about three times as hard and from another seed. In rev-vdW-DF2 its top was over 0.1 eV lower (about 14% of a typical barrier) in 24, and that much higher in 11. Only 10 of the lower ones were converged saddles that lead to the products, and those were at most 0.5 eV lower.", "As a test of the program alone, VASP made r²SCAN+rVV10 single points on the same structures for 1099 steps of smaller fragments without spin. Its barriers differed from our DFT code's by a mean 0.004 eV (0.6% of their mean size), and by at most 0.03."], "outcome": "The top is a saddle that was converged on DFT's forces, with a negative curvature along its mode. DFT relaxations from its two sides gave the structures before and after it. Those could stop at 0.05 eV/Å, so either may be a shelf and no true minimum.", "top_above_the_reactants_eV": {"rev-vdW-DF2": 0.82, "r²SCAN+rVV10": 0.91, "optB88-vdW": 0.91, "RPBE": 1.05, "range": "0.23 eV, 25% of their mean size (0.09 eV without RPBE)"}, "top_above_the_free_molecule_eV": {"rev-vdW-DF2": -0.36, "r²SCAN+rVV10": -0.5, "optB88-vdW": -0.22, "RPBE": 0.53, "range": "1.03 eV, 256% of their mean size (0.28 eV without RPBE)", "signs": "differ, but only by RPBE's"}, "reaction_energy_eV": {"rev-vdW-DF2": -0.06, "r²SCAN+rVV10": -0.03, "optB88-vdW": -0.07, "RPBE": 0.07, "range": "0.14 eV, of values near zero (0.04 eV without RPBE)", "signs": "differ, but only by RPBE's"}, "rates": {"about": "By transition-state theory, at kT/h over the highest in free energy of the top and the two sides, with no tunnelling, diffusion or count of equivalent paths. Where two fragments meet, a constant is per site, and is to be multiplied by both coverages. The adsorbate's atoms vibrate harmonically on a rigid slab, with imaginary modes and those under 50 cm⁻¹ raised to that, which understates the entropy of what is loosely bound.", "°C": [200, 300, 400], "forward": {"rev-vdW-DF2_zero_point_change_to_the_top_eV": -0.18, "rev-vdW-DF2_prefactor_over_the_top_at_300_°C_per_s": "3.6e+12", "log10_rate_constant_per_s": {"rev-vdW-DF2": [5.7, 6.9, 7.8], "r²SCAN+rVV10": [4.8, 6.2, 7.2], "optB88-vdW": [4.8, 6.2, 7.2], "RPBE": [3.2, 4.9, 6.1], "range": [2.5, 2.0, 1.7], "range_without_RPBE": [0.9, 0.7, 0.6]}}, "backward": {"rev-vdW-DF2_zero_point_change_to_the_top_eV": -0.08, "rev-vdW-DF2_prefactor_over_the_top_at_300_°C_per_s": "3.8e+12", "log10_rate_constant_per_s": {"rev-vdW-DF2": [4.1, 5.6, 6.6], "r²SCAN+rVV10": [3.5, 5.1, 6.2], "optB88-vdW": [3.0, 4.7, 5.9], "RPBE": [3.0, 4.7, 5.9], "range": [1.1, 0.9, 0.7], "range_without_RPBE": [1.1, 0.9, 0.7]}}, "from_the_gas": {"about": "Of an ideal gas that is trapped at every collision, and then either leaves or takes this step, on 15 sites a nm².", "collisions_per_site_and_s_at_10_Pa": [15000.0, 14000.0, 13000.0], "log10_chance_per_collision": {"rev-vdW-DF2": [-0.1, -0.3, -0.6], "r²SCAN+rVV10": [0.0, 0.0, -0.1], "optB88-vdW": [-0.7, -1.2, -1.5], "RPBE": [-8.6, -7.8, -7.2], "range": [8.6, 7.8, 7.1], "range_without_RPBE": [0.7, 1.2, 1.4]}}}, "in_rev-vdW-DF2": {"apart": {"C2H4*": "C to 1 Si (×2)", "CH2CH*": "C to 1 Si and 1 Ti; C to 1 Ti", "H*": "H to 1 Si"}, "along_the_path": {"before": {"eV_against_the_top_on_the_structures_mesh": -0.51, "parting_C4–H5_Å": 1.12, "bonded": "C to 1 Si and 1 Ti (×2)"}, "top": {"eV_against_the_top_on_the_structures_mesh": 0.0, "parting_C4–H5_Å": 1.6, "bonded": "C to 1 Si and 1 Ti; C to 1 Si and 2 Ti; H to 1 Si and 1 Ti"}, "after": {"eV_against_the_top_on_the_structures_mesh": -0.64, "parting_C4–H5_Å": 3.06, "bonded": "C to 1 Si and 1 Ti; C to 1 Si and 2 Ti; H to 1 Si; H to 1 Ti"}}, "at_the_top": {"bonds_to_the_slab_Å": {"C1–Si(s)": [2.05], "C1–Ti(s)": [2.37], "C4–Si(s)": [1.96], "C4–Ti(s)": [2.4, 2.45], "H5–Si(s)": [1.79], "H5–Ti(s)": [1.91]}, "own_bonds_Å": {"C1–H2": 1.1, "C1–H3": 1.1, "C1–C4": 1.59, "C4–H6": 1.1}, "bader_charge_e": -1.66, "bader_charges_e": {"C1": -0.65, "H2": 0.05, "H3": 0.07, "C4": -0.95, "H5": -0.24, "H6": 0.07}, "work_function_eV": {"clean": 4.95, "with_it": 4.5}, "d_band_centre_of_the_bonded_atoms_when_clean_eV": 1.01, "largest_move_of_a_slab_atom_Å": 0.17, "wavenumbers_cm-1": "966i 192 273 334 414 483 577 678 775 1011 1034 1063 1134 1341 1347 2923 2930 2969", "structure_Å": "C1 0.00 0.00 0.94; H2 0.96 -0.22 1.45; H3 -0.79 -0.27 1.66; C4 -0.19 1.55 0.67; H5 -1.76 1.46 0.41; H6 -0.35 2.00 1.67; Ti(s) 1.15 0.47 -1.08; Si(s) -0.56 -1.44 -0.41; Ti(s) -1.46 2.67 -1.04; Si(s) 1.07 2.92 0.05; Si(s) -3.20 0.75 -0.39"}}, "notes": ["No barrier was sought between the gas and its adsorbed state."], "run_times": ["a search for a fragment's poses with the learned potential PET-MAD (96 atoms): 255 s on 16 vCPUs (Intel Xeon).", "a search for a step's saddles with the learned potential PET-MAD (96 atoms): 1,149 s on 16 vCPUs (AMD EPYC).", "rev-vdW-DF2 search for a saddle and its ends in our DFT code, with the learned potential PET-MAD choosing the steps, 2 runs (96 atoms): 411 to 1,033 s each on 16 vCPUs (Intel Xeon).", "rev-vdW-DF2 relaxation of a slab in our DFT code (90 atoms): 52 s on 16 vCPUs (Intel Xeon).", "rev-vdW-DF2 single point on a slab in our DFT code, with a search for lower electronic states, 3 runs (90 to 96 atoms): 31 to 285 s each on 16 vCPUs (AMD EPYC, Intel Xeon).", "r²SCAN+rVV10 single point on a slab in our DFT code, with a search for lower electronic states, 2 runs (90 to 96 atoms): 119 to 153 s each on 16 vCPUs (AMD EPYC).", "optB88-vdW single point on a slab in our DFT code, with a search for lower electronic states, 2 runs (90 to 96 atoms): 33 to 92 s each on 16 vCPUs (AMD EPYC).", "RPBE single point on a slab in our DFT code, with a search for lower electronic states, 2 runs (90 to 96 atoms): 44 to 123 s each on 16 vCPUs (AMD EPYC, Intel Xeon).", "searches for saddles and their ends with a learned potential, and not DFT (96 atoms): 21 s on one shared H100.", "rev-vdW-DF2 force constants of an adsorbate by finite differences in our DFT code (96 atoms): 1,610 s on 16 vCPUs (Intel Xeon)."]}